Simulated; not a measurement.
{"material": "GaN with Sb on 16.7% of the cation sites, stress-free", "wanted": "its permittivity, stiffness and piezoelectric constants", "series": ["GaN with 8 X on cation sites, in a cell of 48 formula units, stress-free: the element X changes", "GaN with n Sb on cation sites, in a cell of 48 formula units, stress-free: the number n changes"], "method": "Plane-wave PAW DFT in our DFT code, at 0 K, in a neutral periodic cell of 48 formula units, Ga40Sb8N48, with a smooth cutoff centred at 570 eV (510 in HSE06). Structures were searched with the learned potential PET-MAD, and relaxed on the forces of r²SCAN+rVV10. The cations are in one fixed quasi-random arrangement. The cell's a and c are relaxed, and it keeps its hexagonal shape. Values in r²SCAN, PBEsol, LDA and HSE06 are each relaxed again in that functional, on its own lattice. Gaps are between the last filled and the first empty level on four k-points that include Γ, after a search for lower electronic states. Optical permittivities and Born charges are by perturbation theory, on k-points that our DFT code refines. The ions' harmonic response, the stiffness and the Berry phases are by finite differences on a shifted 2×2×2 k-mesh, and in HSE06 on those four points.", "definitions": "Permittivities are relative and at fixed strain, stiffnesses are at fixed field, and piezoelectric constants are the proper ones. All are those of one domain, with no part from moving walls, hopping defects or a change of phase. Axis 3 is c, from a cation to the anion that it bonds along c, and the tensors are averaged about it. d33f = e33/C33 and e31f = e31 − e33·C13/C33 are a clamped film's, kt² = e33²/(e33² + ε₀·ε33·C33), and the sound speed is the longitudinal one at open circuit. The effective polar frequency is that at which one vibration with all the Born charges' strength would give the ions' part of the permittivity. The shifts are means along axis 3, for a field or a strain along it, and linearity is tested only there. Coordinations are Hoppe's effective ones.", "known_errors": ["Mean errors of r²SCAN+rVV10 against measurements at room temperature, with marks that were set beforehand: undoped wurtzites' stiffness, 5% on 15 values (mark 10%); undoped wurtzites' piezoelectric constants, 17% on 6 values (mark 20%); undoped wurtzites' static permittivity, 8% on 5 values (mark 15%); d33 in wurtzite alloys other than AlScN, 57% on 4 values (mark 30%), which misses; their gain in d33, 37% on 6 changes with doping (mark 50%); wurtzites' optical permittivity, 12% on 11 values (mark 10%) and 37% on 5 changes with doping (mark 50%), which misses.", "For GaN alone, the sizes were off by these amounts: static permittivity +0 to +1% (2 values); stiffness −2 to +5% (5 values); optical permittivity +1% (1 value).", "Most alloys' measured values are films' or resonators', and laboratories differ by up to about half, so that error may not all be the method's. Strained films, GaN's piezoelectric constants and hosts other than AlN, GaN and ZnO weren't checked against measurements.", "Against denser k-meshes, in three alloys, the semilocal permittivities, stiffnesses and e33 moved by 0.2% at most, and the shears' e by under 2%.", "In 8 polar cells VASP, along our DFT code's patterns of shifts, differed on average by 12.6% in the ions' part of ε33, 1.2% in e33 and 0.3% in C33.", "In 12 nitride alloys, the standard deviation between two or three quasi-random arrangements was 0 to 8% in e33, 1 to 12% in d33f and 0 to 5% in ε33."], "doubts": ["Some of these results are doubtful; see the notes after them."], "phases": {"wurtzite": {"static_permittivity_33": {"r²SCAN+rVV10": 19.18, "r²SCAN": 19.38, "PBEsol": 22.61, "LDA": 21.41, "HSE06": 16.81}, "static_permittivity_11": {"r²SCAN+rVV10": 18.1, "r²SCAN": 18.34, "PBEsol": 20.49, "LDA": 19.38, "HSE06": 16.26}, "optical_permittivity_33": {"r²SCAN+rVV10": 8.98, "r²SCAN": 8.97, "PBEsol": 11.28, "LDA": 10.49, "HSE06": 7.55}, "optical_permittivity_11": {"r²SCAN+rVV10": 8.06, "r²SCAN": 8.07, "PBEsol": 9.74, "LDA": 9.03, "HSE06": 6.97}, "e33_C_per_m2": {"r²SCAN+rVV10": 0.19, "r²SCAN": 0.13, "PBEsol": 0.09, "LDA": 0.16, "HSE06": 0.23}, "e31_C_per_m2": {"r²SCAN+rVV10": -0.05, "r²SCAN": 0.0, "PBEsol": -0.05, "LDA": -0.11, "HSE06": -0.05}, "e15_C_per_m2": {"r²SCAN+rVV10": -0.29, "r²SCAN": -0.25, "PBEsol": -0.26, "LDA": -0.3, "HSE06": -0.24}, "d33_pm_per_V": {"r²SCAN+rVV10": 0.8, "r²SCAN": 0.5, "PBEsol": 0.5, "LDA": 0.8, "HSE06": 0.9}, "d31_pm_per_V": {"r²SCAN+rVV10": -0.3, "r²SCAN": -0.1, "PBEsol": -0.2, "LDA": -0.5, "HSE06": -0.3}, "d15_pm_per_V": {"r²SCAN+rVV10": -3.8, "r²SCAN": -3.2, "PBEsol": -3.5, "LDA": -3.8, "HSE06": -3.0}, "d33f_pm_per_V": {"r²SCAN+rVV10": 0.61, "r²SCAN": 0.41, "PBEsol": 0.33, "LDA": 0.52, "HSE06": 0.74}, "e31f_C_per_m2": {"r²SCAN+rVV10": -0.11, "r²SCAN": -0.04, "PBEsol": -0.08, "LDA": -0.16, "HSE06": -0.12}, "thickness_coupling_kt2_percent": {"r²SCAN+rVV10": 0.1, "r²SCAN": 0.0, "PBEsol": 0.0, "LDA": 0.0, "HSE06": 0.1}, "C33_GPa": {"r²SCAN+rVV10": 311, "r²SCAN": 305, "PBEsol": 287, "LDA": 309, "HSE06": 313}, "C11_GPa": {"r²SCAN+rVV10": 292, "r²SCAN": 286, "PBEsol": 275, "LDA": 294, "HSE06": 292}, "C12_GPa": {"r²SCAN+rVV10": 108, "r²SCAN": 104, "PBEsol": 104, "LDA": 112, "HSE06": 105}, "C13_GPa": {"r²SCAN+rVV10": 95, "r²SCAN": 92, "PBEsol": 92, "LDA": 99, "HSE06": 92}, "C44_GPa": {"r²SCAN+rVV10": 78, "r²SCAN": 78, "PBEsol": 74, "LDA": 78, "HSE06": 81}, "sound_speed_along_c_km_per_s": {"r²SCAN+rVV10": 7.0, "r²SCAN": 6.96, "PBEsol": 6.74, "LDA": 6.89, "HSE06": 7.04}, "gap_eV": {"r²SCAN+rVV10": 0.47, "r²SCAN": 0.45, "PBEsol": 0.33, "LDA": 0.39, "HSE06": 0.85}, "lattice_constants_A": {"r²SCAN+rVV10": [3.257, 5.258], "r²SCAN": [3.265, 5.272], "PBEsol": [3.26, 5.274], "LDA": [3.231, 5.228], "HSE06": [3.263, 5.258]}, "what_explains_them_in_r²SCAN+rVV10": {"c_over_a": 1.615, "mean_u": 0.3717, "least_and_most_buckling_of_a_column_A": [0.52, 0.95], "volume_per_cation_site_A3": 24.15, "density_g_per_cm3": 6.354, "by_element": {"Ga": {"coordination": 4.0, "bond_A": 1.96, "bader_charge_e": 1.65, "born_charge_11_33_e": [2.81, 2.88], "shift_against_N_pm_per_MV_per_cm": 0.32, "shift_against_N_pm_per_percent_of_strain": 0.55}, "Sb": {"coordination": 3.5, "bond_A": 2.157, "bader_charge_e": 1.5, "born_charge_11_33_e": [3.35, 3.46], "shift_against_N_pm_per_MV_per_cm": 0.54, "shift_against_N_pm_per_percent_of_strain": 1.03}, "N": {"coordination": 3.8, "bond_A": 1.974, "bader_charge_e": -1.63, "born_charge_11_33_e": [-2.9, -2.98]}}, "largest_shear_stress_that_the_held_shape_leaves_GPa": 1.2, "effective_polar_frequency_11_33_per_cm": [393, 401], "ions'_part_of_the_permittivity_33": {"linear": 10.2, "between fields of ±1 MV/cm": 10.21}, "with_the_ions_clamped": {"e33_C_per_m2": -0.99, "C33_GPa": 395}, "ions'_part_of_e33_C_per_m2": {"linear": 1.18, "between strains of ±0.5%": 1.18}}}}, "changes": {"from": "GaN, stress-free", "the wurtzite phase's static permittivity along c": {"r²SCAN+rVV10": 8.64, "r²SCAN": 8.75, "PBEsol": 11.42, "LDA": 10.71, "HSE06": 6.53, "methods_agree_on_the_sign": "yes"}, "the wurtzite phase's e33, in C/m²": {"r²SCAN+rVV10": -0.6, "r²SCAN": -0.6, "PBEsol": -0.66, "LDA": -0.65, "HSE06": -0.54, "methods_agree_on_the_sign": "yes"}, "the wurtzite phase's d33 with its plane clamped, in pm/V": {"r²SCAN+rVV10": -1.35, "r²SCAN": -1.41, "PBEsol": -1.63, "LDA": -1.46, "HSE06": -1.18, "methods_agree_on_the_sign": "yes"}, "the wurtzite phase's thickness coupling kt², in %": {"r²SCAN+rVV10": -1.5, "r²SCAN": -1.4, "PBEsol": -1.5, "LDA": -1.7, "HSE06": -1.5, "methods_agree_on_the_sign": "yes"}, "the wurtzite phase's C33, in GPa": {"r²SCAN+rVV10": -93, "r²SCAN": -94, "PBEsol": -95, "LDA": -100, "HSE06": -88, "methods_agree_on_the_sign": "yes"}}, "r²SCAN+rVV10_structure_of_the_wurtzite_phase": {"cell_A": [[9.77, 0.0, 0.0], [0.0, 11.282, 0.0], [0.0, 0.0, 10.516]], "fractional_positions": {"Ga": "0.9948 0.0021 0.0071; 0.1679 0.2426 0.9977; 0.0047 0.1675 0.2569; 0.1676 0.4057 0.2405; 0.9886 0.0136 0.5097; 0.1718 0.2514 0.5118; 0.9890 0.1578 0.7617; 0.1577 0.3948 0.7434; 0.0089 0.5007 0.9873; 0.1647 0.7514 0.9994; 0.0041 0.6647 0.2500; 0.1624 0.9172 0.2466; 0.0034 0.5013 0.5004; 0.1499 0.7659 0.5053; 0.9995 0.6666 0.7511; 0.1577 0.9224 0.7583; 0.3265 0.9942 0.9990; 0.5041 0.2443 0.0039; 0.3301 0.1598 0.2486; 0.4958 0.3981 0.2357; 0.5012 0.2472 0.5018; 0.3314 0.1661 0.7491; 0.3292 0.4891 0.9937; 0.4960 0.7481 0.9931; 0.5153 0.9363 0.2496; 0.5140 0.7640 0.5043; 0.4968 0.9168 0.7464; 0.8381 0.2606 0.0071; 0.6778 0.1819 0.2580; 0.6814 0.0139 0.5067; 0.8390 0.2537 0.5079; 0.6738 0.1674 0.7573; 0.8461 0.4135 0.7458; 0.6659 0.4897 0.9808; 0.8336 0.7465 0.0019; 0.8435 0.9210 0.2597; 0.6711 0.5030 0.4981; 0.8383 0.7546 0.5051; 0.6737 0.6631 0.7496; 0.8298 0.9131 0.7540", "Sb": "0.3310 0.9759 0.4889; 0.4858 0.4262 0.7347; 0.3357 0.6571 0.2619; 0.3326 0.5099 0.4906; 0.3317 0.6524 0.7391; 0.6526 0.9951 0.0138; 0.8269 0.4436 0.2466; 0.6594 0.6681 0.2396", "N": "0.0019 0.0037 0.1919; 0.1684 0.2413 0.1859; 0.0006 0.1729 0.4438; 0.1555 0.4097 0.4253; 0.9896 0.9979 0.6952; 0.1509 0.2242 0.6972; 0.9959 0.1654 0.9471; 0.1672 0.4069 0.9286; 0.0216 0.5030 0.1721; 0.1598 0.7532 0.1872; 0.0017 0.6677 0.4395; 0.1366 0.9323 0.4340; 0.0099 0.5002 0.6863; 0.1503 0.7652 0.6908; 0.0007 0.6675 0.9369; 0.1539 0.9188 0.9440; 0.3333 0.9948 0.1925; 0.4964 0.2297 0.1915; 0.3337 0.1593 0.4396; 0.5101 0.4110 0.4260; 0.3285 0.9978 0.6815; 0.5099 0.2406 0.6908; 0.3358 0.1605 0.9375; 0.4926 0.4049 0.9292; 0.3326 0.4748 0.1741; 0.5753 0.8133 0.1440; 0.3325 0.7875 0.4506; 0.5286 0.9349 0.4368; 0.3096 0.3837 0.6303; 0.5114 0.7515 0.6884; 0.3287 0.6585 0.9518; 0.4412 0.8881 0.9099; 0.6928 0.0206 0.2096; 0.8491 0.2599 0.1975; 0.6740 0.1768 0.4453; 0.8368 0.4162 0.4519; 0.6671 0.0008 0.6952; 0.8361 0.2478 0.6933; 0.6787 0.1805 0.9419; 0.8440 0.4197 0.9302; 0.6549 0.4185 0.1392; 0.8479 0.7566 0.1914; 0.6705 0.6760 0.4454; 0.8359 0.9191 0.4467; 0.6895 0.4997 0.6826; 0.8343 0.7490 0.6914; 0.6672 0.6602 0.9363; 0.8338 0.9129 0.9430"}}, "notes_on_the_results": {"doubts": ["In r²SCAN+rVV10, r²SCAN, PBEsol and LDA the wurtzite phase's gap is under 0.6 eV, where a functional's error in the gap can weigh heavily on the responses."]}, "run_times": ["one phase's search with PET-MAD, and its r²SCAN+rVV10 relaxations in our DFT code, 2 runs (96 atoms): 204 to 387 s each on 8 vCPUs (AMD EPYC).", "r²SCAN+rVV10 relaxations and responses to fields and strains, for 1 phase, in our DFT code (96 atoms): 164 s on one H200.", "the phases relaxed again in r²SCAN, in our DFT code, with steps from PET-MAD (96 atoms): 122 s on 8 vCPUs (AMD EPYC).", "r²SCAN relaxations and responses to fields and strains, for 1 phase, in our DFT code (96 atoms): 114 s on one H200.", "the phases relaxed again in PBEsol, in our DFT code, with steps from PET-MAD (96 atoms): 51 s on 8 vCPUs (AMD EPYC).", "PBEsol relaxations and responses to fields and strains, for 1 phase, in our DFT code (96 atoms): 91 s on one H200.", "the phases relaxed again in LDA, in our DFT code, with steps from PET-MAD (96 atoms): 71 s on 8 vCPUs (AMD EPYC).", "LDA relaxations and responses to fields and strains, for 1 phase, in our DFT code (96 atoms): 82 s on one H200.", "HSE06 relaxations and responses to fields and strains, for 1 phase, in our DFT code (96 atoms): 304 s on one H200."]}